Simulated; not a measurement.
{"formula": "Rb3La3NpS8", "space_group": "R-3m", "property": "Bader charges", "method": {"name": "r²SCAN+rVV10, with Bader's analysis of the density", "program": "our DFT code", "known_error": "In our tests on over 100 crystals, our DFT code's and VASP's mean charges of an element differed by 0.01 e in the median, and by about 0.3 e at most, in perchlorates, where our DFT code's match a calculation with all the electrons."}, "notes": ["Sites are numbered by element in the order of the structure's list, and are given only where an element's atoms differ by 0.05 e or more.", "A Bader charge is not an oxidation state: in a salt it's usually smaller, and in an alloy it also counts how the atoms share the space.", "Our own script averages the atoms' charges, and gives any maximum of the density on a bond between two like atoms of a non-metal or metalloid to those atoms.", "The values leave out spin–orbit coupling.", "The remaining notes are on the crystal's structure and ground state.", "A partly filled 5f shell has several states in r²SCAN, and a calculation can end in one that is up to 0.1 eV per atom above the lowest, with another gap and another ranking of the magnetic orders.", "The ground state's moments on neptunium are the spins alone, without the orbital moments that spin–orbit coupling brings. The real moments on neptunium, and their order, may be quite different, or they may vanish.", "r²SCAN puts the filled 5f levels of neptunium too high and the empty ones too low, so the real gap may be much wider than r²SCAN's.", "r²SCAN+rVV10 can choose the wrong magnetic order, or give one to a crystal that really has none."], "structure": {"cell": {"a": 8.448, "c": 23.091}, "sites": [["Rb", "9d", 0.5, 0, 0.5], ["La", "9e", 0.5, 0, 0], ["Np", "3a", 0, 0, 0], ["S", "6c", 0, 0, 0.2667], ["S", "18h", 0.1569, 0.8431, 0.0636]], "relaxed_in": "r²SCAN+rVV10", "starting_structure": "a calculated one from the Alexandria database"}, "values": {"mean_charges_e": {"Rb": 0.81, "La": 1.93, "Np": 2.06, "S": -1.29}, "charges_of_unlike_sites_e": {"S1": -1.35, "S2": -1.27}, "mean_basin_volumes_Å3": {"Rb": 28.8, "La": 21.7, "Np": 19.4, "S": 35.4}}, "ground_state": {"method": "r²SCAN+rVV10", "program": "our DFT code", "energy_above_hull_meV_per_atom": 42, "magnetic_order": "antiferromagnetic"}, "notes_on_the_results": {"notes": ["The basins leave out 5% of the cell, where the density is under 0.001 electrons per bohr³.", "The remaining notes are on the crystal's structure and ground state.", "The spins lie 8.4 Å or more apart and hardly couple, so they would be paramagnetic at all but the lowest temperatures."]}, "run_times": {"this_property": ["Our DFT code, r²SCAN+rVV10 single point with Bader charges (30 atoms, 54 k-points, spin-polarised): 2.8 min on 16 vCPUs (Intel Xeon)."]}}